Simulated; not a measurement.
{"molecule": "Se(OH)(OEt)", "what": "The cross section and rate for the ionisation of ethoxo(hydroxo)selenium by electrons, with its polarisability, in the gas", "formula": "C2H6O2Se", "ligands": {"OH": "hydroxo", "OEt": "ethoxo"}, "about": "Each species is calculated as one molecule in vacuum, in its lowest form found. Molecules are chosen to fill series, and some have never been made.", "series": ["The ions of M(OH)(OEt), in the gas", "The ions of Se(OEt)X, in the gas", "The ions of Se(OH)X, in the gas", "The ions of Se(OH)₂₋ₙ(OEt)ₙ, in the gas"], "method": {"structure": "The lowest form found of the neutral, a singlet, from starts that the learned potential OrbMol-v2 proposed. It was relaxed in ωB97X-D3(BJ), in PySCF.", "cross_section": "The binary-encounter-Bethe (BEB) model of Kim and Rudd (Phys. Rev. A 50, 3954), a formula with no fitted constant, on the binding and kinetic energies of Hartree–Fock orbitals from PySCF 2.15.1. Those are in def2-TZVP. The level with the largest share (95%) of the orbital that ωB97X-D3(BJ)'s ion lacks is moved to ωB97M-V's vertical ionisation energy, as is any that lies above that, and the others keep Hartree–Fock's energies, which are often too deep. The rates depend strongly on those levels, so they're rougher than the peak. It's the total over all the ions that a collision gives, but leaves out excitation followed by autoionisation. Orbitals of like energies are listed together. Atoms beyond Ne have that basis uncontracted, and SBKJC core potentials, after Huo and Kim (Chem. Phys. Lett. 319, 576). Ionisation from those cores is left out.", "on_G₀W₀'s_levels": "The same sum, on ωB97X-D3(BJ)'s orbitals in that basis, with their binding energies from PySCF's G₀W₀ (density-fitted, by analytic continuation), and with no level moved. Each estimates a band of the photoelectron spectrum, without spin–orbit coupling, though beyond about 20 eV a real band often breaks up into satellites. Levels that DFT puts deeper than 40 eV only keep DFT's energies, and are marked so. A level's make-up is Löwdin's, in the free atoms' orbitals.", "dipole_and_polarisability": "ωB97M-V without its VV10 term, in PySCF, with all electrons in x2c-TZVPPall and diffuse functions. The polarisability is the electronic part alone, from the dipole in small static fields."}, "checks_against_measurements": ["On 13 measured peak cross sections of main-group molecules (etchants, CO2 and halides of Si, Ga, Ge and Sn), BEB on Hartree–Fock's levels is off by a mean of 1.54 Å² (20.6%), and it misses the limits that were set beforehand (20% in values, 50% in their differences, and 85% of those with the right sign). Its mean signed error is -9.8%, and its largest is 3.71 Å². Its differences between related molecules are 38% off, and 10 of the 11 that are clearly not zero have the right sign. On those 13, BEB on G₀W₀'s levels is off by 22.7%, and misses the limits too. On 7 more (alcohols, oxides of nitrogen and C2H2), which are too few to judge, the two are off by 12.5% and 20.6%, or 16.1% and 19.5% with a rough value for SiMe4.", "The rates, and the cross sections away from the peak, aren't checked.", "On 240 measured photoelectron bands up to 20 eV, of 50 small closed-shell molecules with no metal (matched in order), G₀W₀ is off by a mean of 0.24 eV (1.6%) and at most 1.0 eV, which passes the limit of 3% that was set beforehand. On 58 measured first bands of closed shells, many with heavy atoms, G₀W₀ is off by a mean of 0.15 eV (1.3%) and at most 0.5 eV, which passes the limit of 3% that was set beforehand. Radicals' aren't checked.", "On 16 measured polarisabilities (of hydrides, halides, three metallocenes and OsO4), ωB97M-V is off by a mean of 0.31 Å³ (3.6%), which passes the limit of 6% that was set beforehand, as do its trends. It had no case like this one, so this counts as unchecked."], "vertical_ionisation_energy_eV": {"ωB97M-V": 8.81, "PBE0-D3(BJ)": 8.69, "r²SCAN-D4": 8.59, "B2GP-PLYP-D3(BJ)": 8.74, "CCSD(T)": 8.83}, "Hartree–Fock_orbitals_[binding_eV,kinetic_eV,electrons]": [[9.2, 24.5, 2, "moved to the ionisation energy"], [12.3, 49.3, 2], [12.7, 49.1, 2], [14.0, 37.5, 2], [14.2, 44.3, 2], [14.9, 38.5, 2], [15.4, 41.0, 2], [16.2, 46.8, 2], [17.2, 43.2, 2], [18.0, 32.9, 2], [18.8, 45.8, 2], [22.7, 38.4, 2], [24.4, 31.3, 2], [27.9, 37.2, 2], [36.5, 71.6, 2], [37.6, 63.7, 2], [306.1, 435.9, 4], [560.1, 794.5, 4]], "BEB_cross_section_Å²": {"10 eV": 0.253, "12 eV": 0.674, "15 eV": 1.6, "20 eV": 3.96, "30 eV": 7.75, "50 eV": 11.1, "70 eV": 12.0, "100 eV": 11.9, "200 eV": 9.64, "500 eV": 5.76, "1000 eV": 3.51}, "its_peak": {"eV": 80, "Å²": 12.1}, "BEB_rate_coefficient_for_Maxwellian_electrons_m³_per_s": {"kT = 2 eV": {"value": 3.6e-16, "with_the_methods'_highest_and_lowest_ionisation_energies": [3.5e-16, 4.1e-16]}, "kT = 3 eV": {"value": 2.5e-15, "with_the_methods'_highest_and_lowest_ionisation_energies": [2.5e-15, 2.7e-15]}, "kT = 5 eV": {"value": 1.5e-14, "with_the_methods'_highest_and_lowest_ionisation_energies": [1.5e-14, 1.6e-14]}, "kT = 10 eV": {"value": 7.9e-14, "with_the_methods'_highest_and_lowest_ionisation_energies": [7.9e-14, 8e-14]}}, "on_G₀W₀'s_levels": {"G₀W₀_levels_[binding_eV,kinetic_eV,electrons,make-up]": [[8.9, 27.1, 2, "84% Se 4p"], [11.0, 55.3, 2, "68% O 2p"], [11.6, 55.9, 2, "69% O 2p"], [12.8, 47.5, 2, "48% O 2p, 29% C 2p"], [13.3, 36.3, 2, "37% C 2p, 29% H 1s"], [13.9, 35.3, 2, "44% C 2p, 30% H 1s"], [14.1, 43.0, 2, "51% O 2p"], [14.7, 45.2, 2, "42% O 2p, 39% C 2p"], [15.8, 41.7, 2, "39% O 2p, 20% C 2p"], [16.5, 30.3, 2, "51% C 2p, 21% H 1s"], [17.3, 45.1, 2, "56% O 2p"], [20.4, 39.9, 2, "29% H 1s, 28% C 2s"], [22.0, 33.8, 2, "45% Se 4s, 21% O 2p"], [24.5, 37.3, 2, "46% C 2s, 21% H 1s"], [31.1, 71.9, 2, "71% O 2s"], [32.0, 61.9, 2, "62% O 2s"], [280.1, 435.5, 4, "99% C 1s", "DFT's"], [523.6, 793.9, 4, "100% O 1s", "DFT's"]], "BEB_cross_section_Å²": {"10 eV": 0.226, "12 eV": 0.726, "15 eV": 2.0, "20 eV": 4.85, "30 eV": 9.1, "50 eV": 12.7, "70 eV": 13.6, "100 eV": 13.3, "200 eV": 10.7, "500 eV": 6.37, "1000 eV": 3.88}, "its_peak": {"eV": 76, "Å²": 13.6}, "BEB_rate_coefficient_for_Maxwellian_electrons_m³_per_s": {"kT = 2 eV": 4e-16, "kT = 3 eV": 2.9e-15, "kT = 5 eV": 1.8e-14, "kT = 10 eV": 9.3e-14}, "agreement": "Its first level, at 8.86 eV, is 1% above ωB97M-V's vertical ionisation energy. Its peak is 13% above that on Hartree–Fock's levels, and its rate at kT = 3 eV is 17% above theirs."}, "in_ωB97M-V": {"dipole_moment_D": 0.5, "mean_polarisability_Å³": 9.54}, "atoms_in_ωB97X-D3(BJ)_Å": "Se 0.000 0.000 0.000; O 1.208 -1.011 -0.840; H 0.796 -1.861 -1.034; C -1.193 2.131 -3.211; C -0.255 1.682 -2.112; O -0.906 0.627 -1.384; H -0.730 2.932 -3.793; H -2.129 2.503 -2.790; H -1.422 1.301 -3.883; H 0.684 1.303 -2.527; H -0.021 2.504 -1.428", "run_times": ["ωB97X-D3(BJ) relaxations of a neutral species, with its vibrations, and its single points in four functionals and with spin–orbit coupling, and its ions at that structure, its Hartree–Fock orbitals and its dipole in small fields, in PySCF (11 atoms): 1,085 s on 4 vCPUs (AMD EPYC).", "ωB97X-D3(BJ) single points of a neutral and its cation, with the neutral's Hartree–Fock orbitals and G0W0 levels, in PySCF (11 atoms): 56 s on 4 vCPUs (Intel Xeon)."]}